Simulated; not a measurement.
{"step": "SiClN(CH3)2* → N(CH3)2* + SiCl*", "face": "δ-Ni₂Si(100)", "about": "Part of a network of reactions for the thermal atomic layer deposition of Ni2Si on itself. The slab was cut from the crystal at rev-vdW-DF2's lattice (a = 5.016, b = 3.715, c = 7.040 Å), and is 6.9 Å thick, with its lowest 44% of atoms held and Ni outermost. In rev-vdW-DF2 it had the lowest surface energy, by only 1 to 3%, of 57 endings of 9 low-index faces that aren't polar, each in its smallest cell, at chemical potentials midway between those of the film's equilibria with its two neighbouring solids. In rev-vdW-DF2's tests of this slab with Cl, CO and an adatom, a finer k-mesh than the energies' moved an energy of adsorption by up to 0.007 eV (0.5%), a wider cell (where the site was the same) by 0.009 eV (0.7%), and more held layers by 0.07 eV (5.0%), where the percentages are of those energies' mean size. The film is taken to be this form of the crystal, though it may grow in another, or be amorphous.", "method": "Plane-wave PAW DFT in our DFT code. rev-vdW-DF2 made the structures and vibrations, from starts that learned potentials proposed, and r²SCAN+rVV10, optB88-vdW and RPBE are single points on those structures. optB88-vdW is close kin to rev-vdW-DF2, so their agreement shows little, and RPBE has no dispersion, so it binds large fragments too weakly. A star marks what is adsorbed. Each fragment is alone in its cell on a clean face, where a film that grows is crowded and rough. Energies are electronic, with no zero-point energy unless they say so. The slab is Ni48Si24, with its lowest 32 atoms held, in a cell of 1.05 nm² by 25 Å, with a dipole correction. Its k-mesh is 2×2 shifted for structures and 3×3 for energies, which are extrapolated from a Gaussian smearing of 0.2 eV. Each energy had a search for lower electronic states. rev-vdW-DF2's also tested for a magnet, and the other methods have spin only where it found one. Wavenumbers are with the slab held still, so by the reduced mass the stretch of a bond to one of its atoms is too low, by up to about half where that atom is much the lighter. Reactants and products are each at their lowest found, and apart, from runs that aren't among those timed here. Atoms count as bonded within 1.22 times the sum of their covalent radii plus 0.1 Å, and hollows of different stacking aren't told apart.", "search": "The learned potential PET-MAD began 18 scans and 40 guesses with the bonds half made, and refined the lowest, which it also tried at 24 other places. Another learned potential climbed from 32 copies of the lowest tops. DFT tried 4 of the lowest paths, and a lower one may exist. Moves between sites and conformers are taken to be faster than the step. One calculator jumped between all these structures, which is the likely cause of any warning on its trajectory's energy.", "known_errors": ["Against 15 barriers of small molecules on Ru, Rh, Ir and NiAl, derived from measurements (three are those of functionals that match molecular beams, one of them RPBE), the mean absolute error was 0.41 eV (46% of the mean size) in rev-vdW-DF2, 0.50 (55%) in r²SCAN+rVV10, 0.35 (39%) in optB88-vdW and 0.16 (18%) in RPBE. On average rev-vdW-DF2 put the 7 from the gas 0.56 eV (77%) too low, the 5 splittings on the surface 0.29 eV (31%) too low and the 3 recombinations 0.28 eV (22%) too high. In rev-vdW-DF2, 29 differences between them of over 0.2 eV (0.87 on average) were 58% off, and 86% had the right sign. So rev-vdW-DF2 missed our pass mark (0.2 eV and 25%, with differences under 50% off and 85% right in sign). RPBE met it. Trends between faces are barely tested. No measured case had a halogen, a precursor or a large ligand, or was on Mo or a silicide.", "A random 162 steps were searched again on PET-MAD alone, about three times as hard and from another seed. In rev-vdW-DF2 its top was over 0.1 eV lower (about 14% of a typical barrier) in 24, and that much higher in 11. Only 10 of the lower ones were converged saddles that lead to the products, and those were at most 0.5 eV lower.", "As a test of the program alone, VASP made r²SCAN+rVV10 single points on the same structures for 1099 steps of smaller fragments without spin. Its barriers differed from our DFT code's by a mean 0.004 eV (0.6% of their mean size), and by at most 0.03."], "outcome": "The top is a saddle that was converged on DFT's forces, with a negative curvature along its mode. DFT relaxations from its two sides gave the structures before and after it. Those could stop at 0.05 eV/Å, so either may be a shelf and no true minimum.", "top_above_the_reactants_eV": {"rev-vdW-DF2": 1.05, "r²SCAN+rVV10": 1.14, "optB88-vdW": 1.02, "RPBE": 1.1, "range": "0.12 eV, 11% of their mean size (0.12 eV without RPBE)"}, "reaction_energy_eV": {"rev-vdW-DF2": 0.39, "r²SCAN+rVV10": 0.55, "optB88-vdW": 0.36, "RPBE": 0.23, "range": "0.32 eV, 84% of their mean size (0.19 eV without RPBE)", "signs": "agree"}, "rates": {"about": "By transition-state theory, at kT/h over the highest in free energy of the top and the two sides, with no tunnelling, diffusion or count of equivalent paths. Where two fragments meet, a constant is per site, and is to be multiplied by both coverages. The adsorbate's atoms vibrate harmonically on a rigid slab, with imaginary modes and those under 50 cm⁻¹ raised to that, which understates the entropy of what is loosely bound.", "°C": [200, 300, 400], "forward": {"rev-vdW-DF2_zero_point_change_to_the_top_eV": -0.05, "rev-vdW-DF2_prefactor_over_the_top_at_300_°C_per_s": "1.1e+13", "log10_rate_constant_per_s": {"rev-vdW-DF2": [2.4, 4.3, 5.6], "r²SCAN+rVV10": [1.4, 3.4, 4.9], "optB88-vdW": [2.7, 4.5, 5.8], "RPBE": [1.9, 3.9, 5.3], "range": [1.3, 1.1, 0.9], "range_without_RPBE": [1.3, 1.1, 0.9]}}, "backward": {"rev-vdW-DF2_zero_point_change_to_the_top_eV": -0.03, "rev-vdW-DF2_prefactor_over_the_top_at_300_°C_per_s": "6.3e+12", "log10_rate_constant_per_s": {"rev-vdW-DF2": [6.0, 7.2, 8.1], "r²SCAN+rVV10": [6.7, 7.8, 8.5], "optB88-vdW": [6.0, 7.2, 8.1], "RPBE": [3.8, 5.4, 6.5], "range": [2.9, 2.4, 2.0], "range_without_RPBE": [0.7, 0.6, 0.4]}}}, "in_rev-vdW-DF2": {"apart": {"SiClN(CH3)2*": "N to 1 Ni; Si to 3 Ni", "N(CH3)2*": "N to 1 Ni and 1 Si", "SiCl*": "Si to 4 Ni and 1 Si"}, "along_the_path": {"before": {"eV_against_the_top_on_the_structures_mesh": -0.48, "parting_N5–Si10_Å": 1.9, "bonded": "N to 1 Si; Si to 3 Ni and 2 Si"}, "top": {"eV_against_the_top_on_the_structures_mesh": 0.0, "parting_N5–Si10_Å": 2.72, "bonded": "N to 1 Si; Si to 3 Ni and 1 Si"}, "after": {"eV_against_the_top_on_the_structures_mesh": -0.64, "parting_N5–Si10_Å": 4.01, "bonded": "N to 1 Ni and 1 Si; Si to 2 Ni and 1 Si"}}, "at_the_top": {"bonds_to_the_slab_Å": {"N5–Si(s)": [1.83], "Si10–Ni(s)": [2.19, 2.2, 2.73], "Si10–Si(s)": [2.58]}, "own_bonds_Å": {"C1–N5": 1.47, "N5–C6": 1.47, "Si10–Cl11": 2.1}, "bader_charge_e": -0.24, "bader_charges_e": {"C1": 0.31, "N5": -1.32, "C6": 0.3, "Si10": 1.08, "Cl11": -0.71}, "work_function_eV": {"clean": 4.95, "with_it": 4.76}, "d_band_centre_of_the_bonded_atoms_when_clean_eV": -1.52, "largest_move_of_a_slab_atom_Å": 0.26, "wavenumbers_cm-1": "128i 38 70 92 115 147 166 209 232 259 280 294 311 495 515 895 1020 1059 1103 1115 1210 1380 1402 1412 1425 1431 1445 2882 2890 2958 2962 3002 3013", "structure_Å": "C1 0.00 0.00 2.22; H2 -0.26 -1.07 2.35; H3 1.00 0.06 1.77; H4 0.03 0.48 3.21; N5 -0.99 0.68 1.38; C6 -2.31 0.65 2.01; H7 -2.67 -0.39 2.14; H8 -3.05 1.19 1.41; H9 -2.24 1.11 3.01; Si10 -0.58 3.37 1.26; Cl11 -0.48 3.42 3.35; Si(s) -0.77 0.61 -0.44; Ni(s) -1.18 2.77 -1.33; Si(s) 0.40 4.50 -0.84; Ni(s) 0.87 2.37 -0.05; Ni(s) -1.85 4.70 0.05"}}, "run_times": ["a search for a fragment's poses with the learned potential PET-MAD (83 atoms): 605 s on 16 vCPUs (Intel Xeon).", "a search for a step's saddles with the learned potential PET-MAD (83 atoms): 969 s on 16 vCPUs (Intel Xeon).", "rev-vdW-DF2 search for a saddle and its ends in our DFT code, with the learned potential PET-MAD choosing the steps, 2 runs (83 atoms): 372 to 1,110 s each on 16 vCPUs (AMD EPYC, Intel Xeon).", "rev-vdW-DF2 relaxation of a slab in our DFT code (72 atoms): 23 s on 16 vCPUs (AMD EPYC).", "rev-vdW-DF2 single point on a slab in our DFT code, with a search for lower electronic states, 3 runs (72 to 83 atoms): 17 to 293 s each on 16 vCPUs (AMD EPYC).", "r²SCAN+rVV10 single point on a slab in our DFT code, with a search for lower electronic states, 2 runs (72 to 83 atoms): 100 to 145 s each on 16 vCPUs (AMD EPYC).", "optB88-vdW single point on a slab in our DFT code, with a search for lower electronic states, 2 runs (72 to 83 atoms): 37 to 53 s each on 16 vCPUs (AMD EPYC).", "RPBE single point on a slab in our DFT code, with a search for lower electronic states, 2 runs (72 to 83 atoms): 30 to 214 s each on 16 vCPUs (AMD EPYC, Intel Xeon).", "searches for saddles and their ends with a learned potential, and not DFT (83 atoms): 38 s on one shared H100.", "rev-vdW-DF2 force constants of an adsorbate by finite differences in our DFT code, 2 runs (83 atoms): 389 to 852 s each on 16 vCPUs (AMD EPYC, Intel Xeon)."]}